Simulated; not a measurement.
{"formula": "NaTaSeS", "space_group": "P6_3mc", "property": "spin–orbit splittings at the band edges", "method": {"name": "r²SCAN with spin–orbit coupling", "program": "dft", "known_error": "In our tests on 11 semiconductors with no atom heavier than tellurium, r²SCAN's split-off energies were typically 5% under the measured ones (in Carrier and Wei, arXiv:cond-mat/0403409), while its gaps are usually too narrow, and its spin splittings have had only one test against measurement (Sakano et al., arXiv:1205.3005)."}, "notes": ["The bands, and so the gap, were made self-consistent with spin–orbit coupling, with no atom moved.", "Coordinates of k are in the reciprocal axes of the conventional cell."], "values": {"r²SCAN_gap_without_the_coupling_eV": 0.71, "r²SCAN_gap_with_the_coupling_eV": 0.67, "valence_top_at": "Γ", "conduction_bottom_at": "near k = (0.15, 0.15, 0)", "valence_spin_splitting_meV": 0, "valence_spin_splitting_coefficient_α_eV_Å": "under 0.05", "conduction_spin_splitting_meV": 45}, "structure": {"cell": {"a": 3.462, "c": 14.554}, "sites": [["Na", "2a", 0, 0, 0], ["Ta", "2a", 0, 0, 0.2389], ["Se", "2b", "1/3", "2/3", 0.3538], ["S", "2b", "1/3", "2/3", 0.1342]], "relaxed_in": "r²SCAN", "starting_structure": "a calculated one from the Open Quantum Materials Database"}, "ground_state": {"method": "r²SCAN", "program": "dft", "energy_above_hull_meV_per_atom": 8, "magnetic_order": "none"}, "notes_on_the_results": {"notes": ["Without the coupling, neither edge is a threefold level that lies clear of the other bands, so no split-off energy is given.", "Spins at the valence edge: the band's two branches lie within 1 meV of each other. Near Γ they have no splitting that is linear in k, or one with a coefficient under 0.05 eV Å. The fit gives about 0.012, which is too small to be resolved here.", "Spins at the conduction edge: the band's two branches lie 45 meV apart. The edge is a valley away from the k-points at which time reversal makes them meet, so it has no linear coefficient.", "The remaining notes are on the crystal's structure and ground state.", "At its size, the gap in r²SCAN is typically 20 to 40% too narrow, by our tests, and can be under half the real one."]}, "run_times": {"this_property": ["r²SCAN+SOC single point with band energies (8 atoms, 128 k-points, with a search for the band edges over many further k-points): 24 s on 16 vCPUs (Intel Xeon)."]}}